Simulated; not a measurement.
{"formula": "Cs2CaF4", "space_group": "I4/mmm", "property": "spin–orbit splittings at the band edges", "method": {"name": "r²SCAN with spin–orbit coupling", "program": "dft", "known_error": "In our tests on 11 semiconductors with no atom heavier than tellurium, r²SCAN's split-off energies were typically 5% under the measured ones (in Carrier and Wei, arXiv:cond-mat/0403409), while its gaps are usually too narrow, and its spin splittings have had only one test against measurement (Sakano et al., arXiv:1205.3005)."}, "notes": ["The bands, and so the gap, were made self-consistent with spin–orbit coupling, with no atom moved.", "The crystal has an inversion, which with time reversal keeps every level twofold, so no band's spins are split.", "Coordinates of k are in the reciprocal axes of the conventional cell.", "The remaining notes are on the crystal's structure and ground state.", "The gap of a halide in r²SCAN is typically 25 to 35% too narrow, by our tests."], "values": {"r²SCAN_gap_without_the_coupling_eV": 7.04, "r²SCAN_gap_with_the_coupling_eV": 7.03, "valence_top_at": "zone-boundary point k = (0.5, 0.5, 0)", "conduction_bottom_at": "Γ", "valence_spin_splitting_meV": 0, "valence_spin_splitting_coefficient_α_eV_Å": 0, "conduction_spin_splitting_meV": 0, "conduction_spin_splitting_coefficient_α_eV_Å": 0}, "structure": {"cell": {"a": 4.491, "c": 14.869}, "sites": [["Cs", "4e", 0, 0, 0.3508], ["Ca", "2a", 0, 0, 0], ["F", "4c", 0, 0.5, 0], ["F", "4e", 0, 0, 0.1513]], "relaxed_in": "r²SCAN", "starting_structure": "a calculated one from the Materials Project"}, "ground_state": {"method": "r²SCAN", "program": "dft", "energy_above_hull_meV_per_atom": 0, "magnetic_order": "none"}, "notes_on_the_results": {"notes": ["Without the coupling, neither edge is a threefold level that lies clear of the other bands, so no split-off energy is given."]}, "run_times": {"this_property": ["r²SCAN+SOC single point with band energies (7 atoms, 75 k-points, with a search for the band edges over many further k-points): 8 s on 16 vCPUs (AMD EPYC)."]}}